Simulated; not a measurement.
{"material": "amorphous GeO₂", "defect": "Re in place of Ge", "method": "These results are calculated by density functional theory, in the hybrid HSE06 unless a key names another functional. The film is modelled by 6 periodic cells, with no surface, which were chosen from 11 for a low energy and a wide gap. First the learned potential PET-MAD-S 1.6 quenched them from the melt at about 60 K/ps, with springs to keep hot anions from pairing. r²SCAN then aged each by keeping whichever of over 100 local disturbances lowered it, and r²SCAN+rVV10 relaxed it to zero stress. Plain r²SCAN then relaxed its atoms once more. Each site is a random Ge atom of a cell. The film only relaxes about the defect, and isn't melted or annealed with it, so an impurity that was there during growth may be bonded otherwise. Our plane-wave PAW DFT code relaxed each charge at fixed volume and spin, first in r²SCAN (500 eV) from distorted starts and from the neighbouring charges' structures, and then in HSE06 (450 eV) from the best of those, at the k-point (¼, ¼, ¼), with Γ too for the band edges. Spin–orbit coupling and zero-point motion are left out. Charged cells have Kumagai and Oba's correction, and vertical levels that of Gake et al., both in our own code, with the film's dielectric constants from perturbation theory in r²SCAN, at Γ in one to three of its cells.", "known_error": "In our tests, mostly on vacancies, H and main-group guests in oxides and nitrides, a site's thermodynamic level in HSE06 moved by 0.05 eV in VASP at the same structures (root mean square), by 0.2 in a cell four times as large, and by 0.2 with 60% more starts, which moved a mean of six sites by 0.1. Most hardly moved, and a few by 1 eV or more. Those starts moved HSE06's vertical levels by 0.4 eV, and formation energies in both HSE06 and r²SCAN by 0.2, apart from two sites in Si₃N₄. Where we compared them, HSE06's gaps of such cells lay from about 1.5 eV under measured ones (SiO₂ and AlN) to about 1 over (Nb₂O₅), so whether a level near an edge is in a real film's gap isn't settled.", "check_against_measurements": "In HSE06, eleven vertical levels in amorphous oxides were 0.9 eV from measured absorption, photoemission and detrapping energies (root mean square), which misses our bar of 0.6, though an absorption also has the attraction that these leave out. The error in a change was 1.2 eV, against 2.1 for predicting none. HSE06's thermodynamic levels in two silicate glasses failed against redox potentials in melts: under 80% of pairs were in order, and changes were worse than predicting none. A melt compensates each charge and these cells don't, and the errors follow the defect's charge, by about 1 eV for each unit.", "warnings": [], "definitions": "A level is the Fermi level at which two relaxed charges are equal in energy, whatever barrier lies between them. A vertical level keeps the atoms of its first charge, and has no attraction between electron and hole. Each method's edges are its own highest filled and lowest empty levels of the same cell with nothing added. They can be tail states, and they and the film's own traps can lie on the miscoordinated atoms that a fast quench leaves. U is the level at which a charge gains an electron less that at which it loses one. It is given only at sites where every carrier is on or beside the defect, and the spin on the Re changes in both steps with no bond between anions made or broken, so its mean needn't be the difference of the mean levels. A carrier counts as spread if under about half of it lies in a sphere of 15 atoms' volume. So small a cell can't hold a shallow, hydrogen-like state. A state with no unpaired electron is spin-restricted. Each method has its own state of each charge, which is the lowest that it found, except that one with a spread carrier has to be 0.7 eV lower to count, and one with a carrier trapped elsewhere 0.5 eV. Charges that weren't tried can be lower, as the film itself can trap further carriers. A bond is any contact within 0.45 Å of the covalent radii's sum that no third atom bridges at over 80°. Formation energies have the Fermi level at the method's own valence edge, and exchange atoms with hcp Re and Ge. They leave out what the glass itself gained, where undoing the defect shows a gain. If the Re held all the change, its formal valence would be the charge plus 4. An atom's spin or share is that in its Voronoi cell.", "charges_tried": ["+2", "+1", "0", "−1"], "charges_left_out_as_too_large_for_the_cell": ["+3"], "site": "6 of 6", "place_angstrom": [6.43, 7.96, 3.19], "bonds_of_the_Ge_that_was_there_in_r2scan": "O at 1.75, O at 1.75, O at 1.76, O at 1.77 Å", "the_host_cells_atoms_by_number_of_bonds_in_r2scan": {"Ge": {"4": 36}, "O": {"2": 72}}, "structure_before_relaxing_made_from_the_r2scan_host": {"lattice_angstrom": [[12.216, -0.336, -0.375], [-0.352, 12.298, 0.174], [-0.378, 0.186, 11.481]], "positions_angstrom": {"Ge1": [4.86, 0.44, 0.19], "Ge2": [6.83, 8.52, 10.1], "Ge3": [-0.54, 3.35, 10.43], "Ge4": [0.73, 9.36, 10.86], "Ge5": [4.32, 2.21, 8.97], "Ge6": [9.07, 8.0, 1.31], "Ge7": [1.39, 0.42, 5.83], "Ge8": [5.92, 10.61, 8.27], "Ge9": [1.84, 3.31, 5.37], "Ge10": [2.24, 6.26, 4.77], "Ge11": [1.4, 2.48, 8.1], "Ge12": [11.34, 9.26, 7.46], "Ge13": [0.03, 0.58, 3.05], "Ge14": [2.13, 7.08, 8.0], "Ge15": [7.05, 9.04, 5.98], "Ge16": [1.27, 8.75, 3.51], "Ge17": [6.58, 1.39, 7.22], "Ge18": [6.08, 2.75, 1.65], "Ge19": [10.29, 5.98, 3.48], "Ge20": [3.29, 4.46, 1.14], "Ge21": [4.14, 5.23, 9.86], "Ge22": [1.81, 9.72, 6.42], "Ge23": [4.03, 10.02, 10.54], "Ge24": [-0.35, 6.58, 10.3], "Ge25": [3.63, 7.49, 2.4], "Ge26": [1.88, 1.79, 1.03], "Ge27": [6.91, 4.95, 11.27], "Ge28": [7.38, 5.02, 2.96], "Ge29": [11.21, 3.07, 3.67], "Ge30": [9.01, 1.97, 5.55], "Ge31": [9.42, 6.96, 6.29], "Ge32": [11.46, 10.01, 1.29], "Ge33": [9.22, 1.82, 8.48], "Ge34": [9.28, 11.52, 6.87], "Ge35": [8.71, 6.24, 9.04], "O36": [11.63, 1.87, 2.5], "O37": [2.03, 3.4, 1.7], "O38": [2.29, 3.55, 7.04], "O39": [2.88, 4.55, 10.86], "O40": [0.54, 10.41, 0.48], "O41": [0.18, 3.42, 8.85], "O42": [-0.02, 9.72, 9.33], "O43": [9.75, 2.62, 7.01], "O44": [10.88, 11.55, 1.84], "O45": [1.59, 0.6, 2.27], "O46": [3.52, 6.52, 8.88], "O47": [2.37, 8.69, 2.14], "O48": [0.56, 1.89, -0.12], "O49": [5.15, 1.23, 10.16], "O50": [9.58, 0.33, 5.34], "O51": [1.99, 6.26, 6.47], "O52": [7.41, 7.42, 8.84], "O53": [8.11, 7.6, -0.08], "O54": [2.33, 1.67, 4.97], "O55": [-0.35, 4.98, 11.04], "O56": [7.47, 2.04, 8.59], "O57": [10.27, 6.95, 2.03], "O58": [6.99, 3.31, 3.04], "O59": [6.51, 3.29, 11.62], "O60": [4.78, 3.91, 1.82], "O61": [9.41, 0.08, 8.22], "O62": [2.63, 1.84, 9.15], "O63": [5.15, 8.23, 2.01], "O64": [6.4, 11.95, 7.29], "O65": [4.89, 1.72, 7.39], "O66": [8.73, 5.37, 3.98], "O67": [9.08, 5.65, 7.42], "O68": [2.01, 11.43, 6.69], "O69": [8.31, 10.18, 6.35], "O70": [6.22, 6.23, 3.46], "O71": [10.04, 9.28, 0.63], "O72": [10.02, 8.15, 7.45], "O73": [4.78, 3.89, 8.95], "O74": [5.81, 9.23, 7.19], "O75": [5.75, 1.04, 1.59], "O76": [2.24, 9.49, 4.76], "O77": [9.56, 2.81, 4.15], "O78": [-0.15, 12.2, 4.83], "O79": [3.34, 1.26, 0.28], "O80": [10.88, 10.87, 7.05], "O81": [10.2, 6.75, 9.81], "O82": [3.65, 7.04, 4.11], "O83": [11.3, 4.65, 2.97], "O84": [0.3, 7.75, 11.42], "O85": [0.6, 6.76, 8.8], "O86": [2.43, 4.57, 4.33], "O87": [7.99, 8.47, 2.6], "O88": [8.1, 4.91, 10.01], "O89": [4.17, 11.19, 11.86], "O90": [10.01, 2.49, 9.87], "O91": [5.13, 8.65, 10.6], "O92": [2.62, 8.74, 7.64], "O93": [0.89, 7.09, 3.99], "O94": [7.26, 2.0, 5.72], "O95": [0.08, 3.34, 5.4], "O96": [2.45, 9.33, 10.61], "O97": [4.36, 10.87, 9.03], "O98": [10.63, 6.73, 5.05], "O99": [-0.19, 9.58, 3.14], "O100": [7.88, 5.41, 1.32], "O101": [7.87, 7.52, 5.71], "O102": [6.14, 9.1, 4.48], "O103": [7.12, 10.16, 9.5], "O104": [0.17, 9.12, 6.52], "O105": [5.48, 5.87, 10.8], "O106": [0.64, 1.18, 7.22], "O107": [3.06, 6.14, 1.46], "Re108": [6.43, 7.96, 3.19]}}, "gap_in_hse06_ev": 5.16, "gap_in_r2scan_ev": 3.88, "levels": [{"charges": "+2/+1", "above_valence_edge_in_hse06_ev": 1.8, "below_conduction_edge_in_hse06_ev": 3.36, "above_valence_edge_in_r2scan_ev": 1.15}, {"charges": "+1/0", "above_valence_edge_in_hse06_ev": 3.66, "below_conduction_edge_in_hse06_ev": 1.5, "above_valence_edge_in_r2scan_ev": 2.92}, {"charges": "0/−1", "above_valence_edge_in_hse06_ev": 5.07, "below_conduction_edge_in_hse06_ev": 0.08, "above_valence_edge_in_r2scan_ev": 3.8, "notes_on_hse06": ["Here a carrier lies mainly on the film's atoms beyond the defect's first neighbours at charge −1, in a trap that the film has anyway or that the defect made."]}], "vertical_levels": [{"from_charge": "+2", "to_charge": "+1", "above_valence_edge_in_hse06_ev": 3.08, "below_conduction_edge_in_hse06_ev": 2.08}, {"from_charge": "+1", "to_charge": "+2", "above_valence_edge_in_hse06_ev": 0.55, "below_conduction_edge_in_hse06_ev": 4.6}, {"from_charge": "+1", "to_charge": "0", "above_valence_edge_in_hse06_ev": 5.11, "below_conduction_edge_in_hse06_ev": 0.05}, {"from_charge": "0", "to_charge": "+1", "above_valence_edge_in_hse06_ev": 2.06, "below_conduction_edge_in_hse06_ev": 3.1}], "u_by_charge_in_hse06_ev": {"+1": 1.86}, "states_in_hse06": [{"charge": "+2", "unpaired_electrons": 1, "carriers": "on or beside the defect", "lowest_of_the_charges_tried_at_fermi_levels": "below 1.80 eV", "formation_energy_in_r2scan_ev": -1.25, "correction_included_in_hse06_ev": 1.36, "bonds_of_the_added_Re": "O at 1.78, O at 1.79, O at 1.79, O at 1.82, O at 2.38, O at 2.52 Å", "atoms_with_most_spin": [{"atom": "Re108", "spin": 0.68}, {"atom": "O87", "spin": 0.14, "from_the_added_atom_angstrom": 1.8, "bonds": "Re at 1.79, Ge at 1.84 Å"}], "unpaired_electrons_tried_in_either_method": [1], "starts": {"HSE06": 1, "r²SCAN": 7}, "largest_force_ev_per_angstrom": 0.042, "relaxed_positions_of_atoms_that_moved_over_0.15_angstrom": {"Ge2": [6.68, 8.56, 10.15], "Ge4": [0.56, 9.33, 10.82], "Ge8": [5.83, 10.72, 8.36], "Ge9": [2.04, 3.35, 5.39], "Ge10": [2.55, 6.27, 4.82], "Ge15": [7.05, 9.24, 6.08], "Ge18": [6.12, 2.61, 1.56], "Ge23": [3.86, 10.0, 10.48], "Ge28": [7.49, 4.75, 2.89], "Ge31": [9.27, 7.01, 6.13], "O42": [-0.3, 9.63, 9.36], "O47": [2.5, 8.78, 2.17], "O50": [9.73, 0.46, 5.31], "O51": [2.17, 6.33, 6.48], "O53": [7.88, 7.71, 0.06], "O58": [7.09, 3.08, 2.96], "O60": [4.91, 3.87, 1.77], "O63": [5.31, 8.02, 2.07], "O67": [8.81, 5.76, 7.26], "O69": [8.3, 10.38, 6.09], "O70": [6.31, 5.97, 3.63], "O71": [9.89, 9.37, 0.82], "O72": [9.81, 8.27, 7.23], "O77": [9.71, 2.96, 4.24], "O81": [10.19, 6.75, 9.55], "O82": [3.96, 7.12, 4.08], "O86": [2.82, 4.59, 4.44], "O87": [7.94, 8.14, 2.81], "O89": [4.0, 11.14, 11.82], "O91": [4.98, 8.65, 10.59], "O93": [1.25, 7.02, 3.9], "O95": [0.3, 3.52, 5.31], "O96": [2.27, 9.33, 10.52], "O98": [10.51, 6.83, 4.91], "O99": [-0.17, 9.4, 3.12], "O101": [7.69, 7.67, 5.51], "O103": [6.98, 10.21, 9.6], "Re108": [6.35, 7.74, 3.54]}}, {"charge": "+1", "unpaired_electrons": 2, "carriers": "on or beside the defect", "lowest_of_the_charges_tried_at_fermi_levels": "above 1.80 eV and below 3.66 eV", "formation_energy_in_r2scan_ev": -0.1, "correction_included_in_hse06_ev": 0.38, "bonds_of_the_added_Re": "O at 1.82, O at 1.83, O at 1.87, O at 1.90, O at 2.24 Å", "atoms_with_most_spin": [{"atom": "Re108", "spin": 1.41}, {"atom": "O63", "spin": 0.16, "from_the_added_atom_angstrom": 1.9, "bonds": "Ge at 1.75, Re at 1.90 Å"}, {"atom": "O87", "spin": 0.14, "from_the_added_atom_angstrom": 1.8, "bonds": "Ge at 1.79, Re at 1.82 Å"}, {"atom": "O70", "spin": 0.11, "from_the_added_atom_angstrom": 1.9, "bonds": "Ge at 1.78, Re at 1.87 Å"}], "other_minima": [{"uncorrected_energy_over_this_in_hse06_ev": 0.36, "unpaired_electrons": 0}], "unpaired_electrons_tried_in_either_method": [0, 2], "starts": {"HSE06": 2, "r²SCAN": 12}, "largest_force_ev_per_angstrom": 0.024, "relaxed_positions_of_atoms_that_moved_over_0.15_angstrom": {"Ge8": [5.88, 10.7, 8.39], "Ge15": [7.04, 9.28, 6.06], "Ge18": [6.17, 2.63, 1.56], "Ge25": [3.78, 7.47, 2.43], "Ge28": [7.4, 4.86, 2.9], "Ge30": [9.05, 2.1, 5.63], "Ge31": [9.33, 7.03, 6.11], "O42": [-0.22, 9.63, 9.33], "O43": [9.71, 2.72, 7.13], "O47": [2.56, 8.69, 2.16], "O50": [9.7, 0.49, 5.38], "O53": [8.01, 7.68, 0.01], "O58": [7.1, 3.15, 2.96], "O60": [4.91, 3.84, 1.73], "O63": [5.38, 8.1, 2.12], "O67": [8.83, 5.78, 7.23], "O69": [8.32, 10.39, 6.2], "O70": [6.21, 6.03, 3.52], "O72": [9.87, 8.25, 7.24], "O74": [5.87, 9.3, 7.32], "O77": [9.62, 3.0, 4.29], "O81": [10.21, 6.73, 9.55], "O82": [3.8, 7.08, 4.17], "O86": [2.63, 4.56, 4.39], "O87": [8.13, 8.41, 2.7], "O93": [1.06, 7.05, 3.93], "O96": [2.35, 9.3, 10.49], "O98": [10.57, 6.81, 4.91], "O99": [-0.1, 9.47, 3.05], "O101": [7.8, 7.75, 5.44], "O102": [6.04, 9.24, 4.58], "O103": [7.04, 10.22, 9.64], "O107": [3.21, 6.1, 1.55], "Re108": [6.62, 7.85, 3.54]}}, {"charge": "0", "unpaired_electrons": 3, "carriers": "on or beside the defect", "lowest_of_the_charges_tried_at_fermi_levels": "above 3.66 eV and below 5.07 eV", "formation_energy_in_r2scan_ev": 2.82, "bonds_of_the_added_Re": "O at 1.91, O at 1.92, O at 1.96, O at 1.98, O at 2.23 Å", "atoms_with_most_spin": [{"atom": "Re108", "spin": 2.22}, {"atom": "O87", "spin": 0.18, "from_the_added_atom_angstrom": 1.9, "bonds": "Ge at 1.74, Re at 1.91 Å"}, {"atom": "O102", "spin": 0.16, "from_the_added_atom_angstrom": 2.0, "bonds": "Ge at 1.72, Re at 1.98 Å"}, {"atom": "O63", "spin": 0.15, "from_the_added_atom_angstrom": 1.9, "bonds": "Ge at 1.72, Re at 1.92 Å"}], "other_minima": [{"uncorrected_energy_over_this_in_hse06_ev": 0.36, "unpaired_electrons": 1}, {"uncorrected_energy_over_this_in_hse06_ev": 2.17, "unpaired_electrons": 3, "carriers": "some trapped elsewhere in the film"}], "unpaired_electrons_tried_in_either_method": [1, 3], "starts": {"HSE06": 3, "r²SCAN": 14}, "largest_force_ev_per_angstrom": 0.025, "relaxed_positions_of_atoms_that_moved_over_0.15_angstrom": {"Ge10": [2.4, 6.26, 4.79], "Ge15": [7.07, 9.44, 5.94], "Ge18": [6.18, 2.59, 1.51], "Ge25": [3.8, 7.47, 2.45], "Ge27": [6.95, 4.83, 11.15], "Ge28": [7.37, 4.87, 2.81], "Ge31": [9.27, 7.07, 6.1], "Ge34": [9.4, 11.65, 6.97], "Ge35": [8.64, 6.27, 8.9], "O42": [-0.21, 9.61, 9.33], "O43": [9.7, 2.73, 7.13], "O47": [2.53, 8.65, 2.15], "O50": [9.64, 0.44, 5.45], "O53": [7.96, 7.74, 0.11], "O58": [7.13, 3.13, 2.88], "O59": [6.57, 3.16, 11.46], "O60": [4.89, 3.76, 1.7], "O61": [9.52, 0.18, 8.32], "O63": [5.33, 8.2, 2.14], "O67": [8.78, 5.8, 7.2], "O69": [8.39, 10.3, 6.61], "O70": [6.16, 6.0, 3.27], "O72": [9.93, 8.18, 7.27], "O75": [5.8, 0.91, 1.48], "O77": [9.61, 2.93, 4.28], "O81": [10.2, 6.67, 9.56], "O82": [3.81, 7.1, 4.2], "O86": [2.62, 4.56, 4.4], "O87": [8.19, 8.66, 2.78], "O88": [8.08, 4.9, 9.83], "O89": [4.02, 11.11, 11.82], "O93": [1.06, 7.05, 3.97], "O96": [2.35, 9.27, 10.47], "O98": [10.51, 6.8, 4.9], "O99": [-0.09, 9.49, 3.06], "O100": [7.96, 5.23, 1.19], "O101": [7.77, 7.81, 5.45], "O102": [6.36, 9.66, 4.39], "O103": [7.01, 10.2, 9.62], "O107": [3.2, 6.08, 1.61], "Re108": [6.61, 7.89, 3.54]}}, {"charge": "−1", "unpaired_electrons": 0, "carriers": "some trapped elsewhere in the film", "lowest_of_the_charges_tried_at_fermi_levels": "above 5.07 eV", "formation_energy_in_r2scan_ev": 6.63, "correction_included_in_hse06_ev": 0.3, "bonds_of_the_added_Re": "O at 1.67, O at 1.96, O at 1.96, O at 2.00, O at 2.14, O at 2.16 Å", "trapped_pairs": [{"what": "a pair of electrons", "mainly_on": [{"atom": "Ge15", "share": 0.49, "from_the_added_atom_angstrom": 3.5, "bonds": "O at 1.88, O at 1.89, O at 2.01 Å"}, {"atom": "O74", "share": 0.14, "from_the_added_atom_angstrom": 4.1, "bonds": "Ge at 1.72, Ge at 1.88 Å"}, {"atom": "O69", "share": 0.13, "from_the_added_atom_angstrom": 4.8, "bonds": "Ge at 1.70, Ge at 1.89 Å"}]}], "other_minima": [{"uncorrected_energy_over_this_in_hse06_ev": 0.12, "unpaired_electrons": 0}, {"uncorrected_energy_over_this_in_hse06_ev": 0.56, "unpaired_electrons": 4, "carriers": "on or beside the defect"}, {"uncorrected_energy_over_this_in_hse06_ev": 0.78, "unpaired_electrons": 4, "carriers": "some away from the defect"}, {"uncorrected_energy_over_this_in_hse06_ev": 0.9, "unpaired_electrons": 0, "carriers": "on or beside the defect"}], "unpaired_electrons_tried_in_either_method": [0, 2, 4], "starts": {"HSE06": 5, "r²SCAN": 16}, "largest_force_ev_per_angstrom": 0.037, "relaxed_positions_of_atoms_that_moved_over_0.15_angstrom": {"Ge1": [4.71, 0.21, 0.17], "Ge3": [-0.68, 3.38, 10.66], "Ge5": [4.13, 2.22, 9.07], "Ge6": [9.28, 8.09, 1.22], "Ge7": [1.36, 0.43, 5.99], "Ge8": [5.91, 10.5, 8.08], "Ge9": [1.79, 3.29, 5.55], "Ge11": [1.21, 2.53, 8.27], "Ge12": [11.32, 9.39, 7.36], "Ge13": [0.01, 0.74, 3.18], "Ge15": [7.04, 10.01, 5.41], "Ge16": [1.55, 8.71, 3.46], "Ge17": [6.43, 1.46, 7.36], "Ge18": [6.32, 2.48, 1.17], "Ge19": [10.42, 6.11, 3.23], "Ge20": [3.64, 4.64, 1.2], "Ge21": [4.29, 5.46, 9.85], "Ge23": [4.05, 9.82, 10.43], "Ge25": [4.11, 7.45, 3.03], "Ge26": [1.96, 1.95, 1.13], "Ge27": [7.18, 4.63, 10.66], "Ge28": [7.75, 4.76, 2.09], "Ge29": [11.06, 3.11, 3.84], "Ge30": [8.91, 2.23, 5.83], "Ge31": [9.3, 7.4, 5.92], "Ge32": [11.72, 10.06, 1.23], "Ge33": [9.1, 1.93, 8.74], "Ge34": [9.32, 11.74, 7.07], "Ge35": [8.71, 6.24, 8.57], "O36": [11.12, 1.76, 2.75], "O37": [2.25, 3.63, 1.43], "O38": [2.09, 3.63, 7.24], "O39": [3.08, 5.52, 11.09], "O40": [0.73, 10.42, 0.36], "O41": [-0.09, 3.35, 9.02], "O43": [9.56, 2.86, 7.32], "O44": [11.25, 11.64, 1.78], "O45": [1.58, 1.29, 2.68], "O46": [3.7, 6.45, 8.56], "O47": [2.88, 8.54, 2.35], "O48": [0.53, 1.98, 0.12], "O49": [4.87, 1.08, 10.15], "O50": [9.57, 0.63, 5.6], "O51": [1.62, 6.24, 6.52], "O53": [8.34, 7.73, -0.19], "O54": [2.41, 1.67, 5.3], "O55": [-0.44, 5.03, 11.17], "O56": [7.35, 1.97, 8.77], "O57": [10.54, 6.93, 1.7], "O58": [7.37, 3.09, 2.43], "O59": [6.7, 3.02, 11.12], "O60": [4.89, 3.45, 1.21], "O61": [9.55, 0.26, 8.45], "O62": [2.43, 2.01, 9.4], "O63": [6.45, 5.91, 2.18], "O64": [6.23, 12.06, 7.37], "O65": [4.75, 1.87, 7.49], "O66": [8.7, 5.58, 3.36], "O67": [8.88, 5.97, 6.85], "O69": [8.27, 10.43, 6.78], "O70": [6.49, 6.06, 4.94], "O71": [10.2, 9.46, 0.66], "O72": [10.0, 8.29, 7.26], "O73": [4.61, 3.86, 9.27], "O74": [5.82, 9.46, 6.72], "O75": [5.87, 0.81, 1.35], "O77": [9.46, 3.21, 4.52], "O79": [3.12, 0.8, 0.54], "O80": [10.93, 11.05, 7.09], "O81": [10.21, 6.57, 9.4], "O82": [3.65, 7.07, 4.7], "O84": [0.09, 7.82, 11.38], "O85": [0.8, 6.63, 9.01], "O86": [2.38, 4.5, 4.48], "O87": [8.25, 8.17, 2.57], "O88": [8.13, 4.7, 9.22], "O89": [4.08, 10.97, 11.77], "O90": [9.86, 2.54, 10.19], "O91": [5.19, 8.48, 10.63], "O94": [7.16, 2.18, 5.93], "O96": [2.46, 9.1, 10.49], "O97": [4.35, 10.63, 8.93], "O98": [10.54, 6.97, 4.73], "O99": [0.13, 9.55, 2.98], "O100": [8.57, 4.9, 0.55], "O101": [7.96, 8.23, 5.18], "O102": [5.63, 8.22, 3.27], "O103": [7.02, 10.08, 9.41], "O104": [0.13, 9.25, 6.42], "O105": [5.86, 5.79, 10.54], "O106": [0.6, 1.18, 7.38], "O107": [3.65, 5.9, 2.35], "Re108": [7.09, 6.98, 3.69]}}]}